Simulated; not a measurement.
{"material": "amorphous Sb₂₄Si₁₁Se₃₆.₄Te₂₈.₆", "family": "chalcogenide glasses", "design": {"Ge": 0, "As": 0, "Sb": 24, "Si": 11, "Ga": 0, "chalcogens": {"Se": 56, "Te": 44}}, "nominal_atomic_percent": {"Sb": 24, "Si": 11, "Se": 36.4, "Te": 28.6}, "method": "One small cell of this glass, which a learned potential quenched from the melt. r²SCAN-D3 in the DFT code relaxed the atoms without spin, in a cell whose volume the potential had set, and HSE06 was run on the result. A gap lies between a cell's highest filled and lowest empty levels at Γ. The gap without tail states leaves about four orbitals per hundred atoms out of each band. The formation energy is from the elements' crystals, with no correction. The quench is many orders of magnitude faster than any real melt's, and the glass has no hydrogen or pores, so a deposited film may be denser or lighter. This composition may crystallise or unmix when it is really melted. In tests r²SCAN-D3 lowered the potential's resting cells by 20 to 75 meV/atom, so the potential's structures are approximate. No glass with Sb and without Ge was compared with measurements. In such selenides this potential has given Sb four Se at 2.72 Å, where measured Ge–Ga–Sb–Se glasses have three at 2.58 Å, so this network may be its artefact.", "check_against_measurements": "None of these values has been checked against measurements.", "atoms_in_the_cell": {"Sb": 20, "Se": 30, "Si": 9, "Te": 24}, "shows_crystalline_order": false, "formation_energy_ev_per_atom": -0.161, "relaxation": {"converged": true, "steps": 33, "energy_change_ev": -2.664, "largest_force_left_ev_per_angstrom": 0.048}, "structure_from_the_learned_potential": {"cubic_cell_side_angstrom": 14.069, "positions_angstrom": {"Sb": [[9.572, 3.753, 5.592], [6.939, 1.106, 14.059], [2.332, 8.662, 4.991], [3.438, 5.736, 13.679], [12.982, 1.367, 10.187], [12.128, 0.375, 5.701], [1.408, 4.926, 4.216], [0.429, 1.588, 2.798], [12.214, 0.812, 13.004], [5.069, 9.736, 7.993], [0.912, 11.661, 1.676], [3.595, 3.833, 9.86], [6.93, 6.735, 5.933], [9.737, 8.575, 8.194], [12.334, 11.392, 2.907], [12.854, 8.106, 2.975], [12.014, 5.406, 9.503], [12.375, 3.576, 2.083], [12.97, 10.09, 7.111], [6.338, 0.988, 7.391]], "Se": [[12.14, 13.239, 9.066], [8.527, 13.303, 9.881], [12.927, 7.863, 13.573], [5.514, 4.091, 13.379], [8.862, 1.874, 12.456], [7.37, 7.116, 12.723], [3.304, 6.591, 3.71], [6.517, 5.765, 2.446], [0.727, 11.017, 13.176], [7.783, 9.475, 1.47], [10.802, 6.325, 7.411], [1.142, 9.009, 2.296], [10.404, 6.62, 11.162], [2.531, 3.159, 2.655], [7.369, 12.28, 4.0], [8.333, 12.995, 0.571], [9.572, 0.31, 6.478], [13.941, 11.643, 5.306], [13.711, 7.369, 9.836], [8.669, 2.552, 3.434], [5.712, 8.925, 4.953], [11.226, 11.25, 0.44], [9.96, 5.814, 3.965], [11.767, 10.215, 11.18], [10.616, 2.383, 9.443], [7.081, 11.417, 7.442], [5.667, 0.401, 11.897], [7.092, 2.693, 9.222], [13.978, 5.69, 2.128], [9.163, 4.627, 0.428]], "Si": [[7.049, 5.469, 0.223], [7.381, 10.449, 5.409], [10.17, 0.288, 8.68], [12.191, 7.996, 11.402], [7.537, 1.089, 10.803], [12.727, 10.13, 13.263], [7.024, 11.608, 1.824], [6.468, 8.937, 13.722], [8.542, 4.674, 2.61]], "Te": [[13.747, 7.635, 5.695], [4.269, 0.227, 2.197], [0.729, 0.448, 0.229], [2.359, 13.475, 4.054], [7.173, 7.413, 8.692], [2.322, 2.656, 12.114], [11.495, 0.054, 2.954], [12.333, 3.221, 5.608], [3.419, 6.465, 10.988], [12.523, 3.545, 13.334], [2.871, 7.519, 7.75], [4.35, 10.483, 10.664], [4.673, 5.093, 6.765], [3.614, 0.675, 8.578], [1.172, 4.018, 8.34], [9.634, 9.318, 5.418], [1.328, 10.083, 8.718], [6.799, 10.639, 11.851], [4.145, 8.488, 0.413], [1.573, 1.711, 6.88], [4.575, 11.717, 1.179], [5.464, 2.765, 5.398], [1.858, 0.167, 10.995], [2.963, 11.501, 6.975]]}}, "structure_relaxed_by_dft": {"cubic_cell_side_angstrom": 14.069, "positions_angstrom": {"Sb": [[9.783, 3.695, 5.372], [6.77, 0.759, 13.699], [2.14, 8.746, 5.327], [3.492, 5.256, 13.61], [13.653, 1.479, 10.325], [12.605, 0.547, 5.545], [2.121, 4.836, 5.059], [0.636, 1.864, 2.904], [12.754, 1.066, 13.237], [4.674, 9.587, 8.434], [0.189, 11.61, 2.04], [3.401, 3.71, 9.781], [6.556, 6.997, 5.529], [9.355, 8.396, 8.087], [11.674, 11.318, 3.188], [12.866, 7.802, 2.89], [11.982, 5.476, 9.217], [12.612, 3.784, 2.108], [12.794, 10.111, 7.136], [6.796, 1.128, 7.022]], "Se": [[12.715, 13.677, 8.758], [9.142, 13.376, 9.705], [12.917, 7.877, 13.364], [5.793, 4.076, 12.966], [8.784, 1.904, 12.425], [7.478, 7.329, 12.739], [3.136, 6.854, 3.83], [6.666, 5.632, 2.18], [13.684, 11.632, 13.548], [7.178, 9.46, 1.724], [10.664, 6.33, 7.147], [0.906, 9.106, 2.175], [10.257, 6.469, 10.922], [2.805, 3.378, 3.025], [7.397, 12.348, 3.939], [8.35, 12.871, 0.391], [10.088, 0.54, 6.421], [13.716, 11.707, 5.426], [13.399, 7.676, 9.667], [9.015, 2.513, 3.105], [5.283, 9.285, 5.076], [10.529, 10.221, 1.029], [9.987, 5.84, 3.814], [11.093, 10.161, 11.405], [10.971, 2.606, 9.696], [6.995, 11.57, 7.539], [5.941, 0.043, 11.309], [7.462, 2.655, 9.044], [0.249, 5.713, 2.405], [9.376, 4.689, 0.168]], "Si": [[7.233, 5.464, 14.026], [7.054, 10.696, 5.542], [10.677, 0.646, 8.658], [11.887, 8.023, 11.322], [7.869, 0.994, 10.571], [12.082, 10.041, 13.485], [6.901, 11.721, 1.754], [6.153, 8.789, 13.833], [8.752, 4.638, 2.341]], "Te": [[13.59, 7.593, 5.772], [4.437, 0.564, 2.541], [1.212, 0.703, 0.4], [3.229, 13.153, 4.574], [6.943, 6.979, 8.324], [2.716, 2.136, 12.113], [11.569, 0.101, 2.88], [12.662, 3.505, 5.439], [2.796, 6.171, 11.105], [12.921, 3.831, 13.343], [2.737, 7.466, 7.803], [3.651, 10.045, 11.096], [4.593, 4.871, 6.688], [4.248, 0.812, 8.268], [0.985, 3.466, 8.484], [8.997, 8.999, 5.308], [0.742, 10.677, 9.073], [6.054, 10.73, 12.244], [4.026, 7.827, 0.621], [2.308, 1.057, 6.315], [4.568, 12.387, 0.95], [6.282, 3.217, 5.194], [1.953, 13.936, 10.779], [2.798, 11.517, 7.481]]}}, "run_times": ["a learned potential's quench at 0.5 K/ps in LAMMPS, 4 melts to a run, 4 runs (399 to 401 atoms): 4,521 to 5,922 s each on 4 vCPUs (AMD EPYC).", "a learned potential's quench of 6 small cells in LAMMPS (82 atoms): 234 s on 4 vCPUs (AMD EPYC).", "r²SCAN-D3 relaxation, 6 runs (77 to 83 atoms): 145 to 567 s each on 16 vCPUs (AMD EPYC, Intel Xeon).", "r²SCAN-D3 single point, 6 runs (77 to 83 atoms): 10 to 20 s each on 16 vCPUs (AMD EPYC, Intel Xeon).", "HSE06 single point, 6 runs (77 to 83 atoms): 29 to 60 s each on 16 vCPUs (AMD EPYC, Intel Xeon)."]}